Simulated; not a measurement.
{"material": "P4/mmm CoPt(001) on Pm-3m RuAl(100)", "family": "joints between two conductors", "design": {"substrate": "RuAl", "film": "CoPt", "fit": 1}, "method": "One abrupt interface between two stoichiometric slabs in vacuum, at 0 K, with the film strained to the substrate. Indices are on the axes of each space group's standard setting. Each crystal was relaxed beforehand in r²SCAN+rVV10 in VASP. The learned potential PET-MAD ranked its faces and endings, and with D3 chose the arrangement, and but for magnetic metals and some other magnets set the film's thinning and inner displacements and each slab's far face, which DFT holds as they are. r²SCAN+rVV10 in our DFT code (PAW, 480 eV, dipole correction) relaxed up to 6 Å on each side of the interface, and the same atoms of each slab alone, for up to three pairs of endings. The values are those of the pair with the highest work of separation less the cost of its two cuts, which is the potential's less what the bare slabs gain in DFT.", "check_against_measurements": {"summary": "The works were compared with published values for 30 pairs. The 6 pairs of solid elements, whose values rest on estimated surface energies, were 0.27 J/m² off (root mean square), but the 24 of a metal on a carbide, nitride or boride, mostly measured as liquid drops and then raised by 28% (the median by which the solid metals' calculated surface energies exceed their liquids' measured surface tensions), were 1.3 J/m² too high on average, and their differences hardly beat predicting none (1.15 against 1.26 J/m²). The work functions of 41 faces, nearly all of elements, were 0.31 eV off, and 0.11 eV too low on average. Works between other compounds, and the distance, are unchecked. About a fifth of the library was added after this comparison: most of its magnets, ordered alloys and semimetals, every crystal of over 24 atoms, and those with Pr, Nd or a noble gas.", "properties": {"work of separation": {"bar": "missed, with an error in a change of 1.18 J/m², against a bar of 0.45 and 1.44 for predicting no change", "least_change_taken_as_resolved": "1.45 J/m²"}, "contact potential": {"bar": "missed, with an error in a change of 0.41 eV, against a bar of 0.30 and 0.82 for predicting no change", "least_change_taken_as_resolved": "0.45 eV"}}}, "warnings": ["Nothing tests how far the two crystals would react in time, or whether this interface could be grown. Other faces, endings or oxygen contents can give very different values."], "substrate": {"formula": "RuAl", "space_group": "Pm-3m", "lattice_lengths_A": [2.979, 2.979, 2.979], "face": "(100)", "cells_in_the_ending": 1, "outer_planes_before_relaxing": "Ru, Al at 1.5 Å, Ru at 3.0 Å", "on_the_relaxed_bare_face": "each element's outermost atom lies at a depth of 0.0 Å for Ru and 1.5 Å for Al", "bare_work_function_eV": 4.61}, "film": {"formula": "CoPt", "space_group": "P4/mmm", "lattice_lengths_A": [2.672, 2.672, 3.711], "face": "(001)", "cells_in_the_ending": 1, "outer_planes_before_relaxing": "Co, Pt at 1.9 Å", "on_the_relaxed_bare_face": "each element's outermost atom lies at a depth of 0.0 Å for Co and 1.8 Å for Pt", "note": "The lattice lengths are the unstrained crystal's, and the bare levels the strained film's.", "bare_work_function_eV": 4.51}, "fit": "5 cells of CoPt(001) on 4 of RuAl(100), with [2-10] along [010], in 35.5 Å² and 72 atoms; the film is strained by −0.3% and −0.3% in the plane and +0.3% along its normal", "values": {"work_of_separation_J_per_m2": 4.9, "shortest_distance_across_A": 2.37, "contact_potential_eV": -0.1}, "standard_errors": {}, "definitions": {"work_of_separation_J_per_m2": "The energy to part the interface into two relaxed slabs, with the film still strained.", "shortest_distance_across_A": "The shortest distance between an atom of the substrate and one of the film.", "contact_potential_eV": "The film's work function less the substrate's, on the bare faces that join."}, "search": ["the learned potential PET-MAD, with D3's dispersion, relaxed 32 placings of 4 pairs of endings, and has a work of separation of 5.04 J/m² for this one", "RuAl ends, before relaxing and in one cell of its face, in Ru, Al at 1.5 Å, Ru at 3.0 Å", "CoPt ends, before relaxing and in one cell of its face, in Co, Pt at 1.9 Å", "the potential has no spin, and was given Ni in place of Co", "in the search, ferromagnetic CoPt kept its bulk's structure throughout"], "other_endings": ["in the same DFT with CoPt ending in Pt, Co at 1.9 Å, which ranks 0.65 J/m² behind: contact potential +0.62 eV and work of separation 4.18 J/m², with a bare work function of 5.23 eV for CoPt and Pt–Ru nearest across (its joined cell's furthest atom, of Pt, moved 0.30 Å)", "in the same DFT with RuAl ending in Al, Ru at 1.5 Å, Al at 3.0 Å and CoPt ending in Pt, Co at 1.9 Å, which ranks 1.07 J/m² behind: contact potential +2.01 eV and work of separation 3.83 J/m², with a bare work function of 3.22 eV for RuAl, a bare work function of 5.23 eV for CoPt and Pt–Al nearest across (its joined cell's furthest atom, of Pt, moved 0.38 Å)"], "bonding": "shortest distance across 2.37 Å (Co–Ru, the film's atom first); contacts within 1.17 times their covalent radii and 0.7 Å of both atoms' shortest: Co–Ru 33.8 per nm² at 2.37–2.64 Å", "structure": {"cell_A": [[5.957, 0.0, 0.0], [0.0, 5.957, 0.0], [0.0, 0.0, 38.4]], "symbols": "Al Ru Al Ru Al Ru Al Ru Al Ru Al Ru Al Ru Al Ru Al Ru Al Ru Al Ru Al Ru Al Ru Al Ru Al Ru Al Ru Pt Co Pt Co Pt Co Pt Co Pt Co Pt Co Pt Co Pt Co Pt Co Pt Co Pt Co Pt Co Pt Co Pt Co Pt Co Pt Co Pt Co Pt Co Pt Co Pt Co", "substrate_atoms": 32, "positions_from_the_learned_potential_A": [[1.49, 1.49, 6.66], [0.0, 5.96, 7.93], [1.49, 1.49, 9.48], [0.0, 5.96, 10.93], [1.49, 1.49, 12.38], [0.03, 5.95, 13.91], [1.48, 1.5, 15.16], [0.23, 0.69, 17.05], [1.49, 4.47, 6.66], [0.0, 2.98, 7.93], [1.49, 4.47, 9.48], [0.0, 2.98, 10.93], [1.49, 4.47, 12.4], [0.0, 3.01, 13.9], [1.49, 4.47, 15.55], [5.27, 3.2, 17.05], [4.47, 1.49, 6.66], [2.98, 5.96, 7.93], [4.47, 1.49, 9.48], [2.98, 5.96, 10.93], [4.47, 1.49, 12.41], [2.97, 5.93, 13.91], [4.47, 1.49, 15.25], [3.7, 5.73, 17.06], [4.47, 4.47, 6.66], [2.98, 2.98, 7.93], [4.47, 4.47, 9.48], [2.98, 2.98, 10.93], [4.47, 4.47, 12.38], [2.95, 2.98, 13.9], [4.46, 4.46, 15.16], [2.77, 2.27, 17.04], [1.5, 4.46, 31.74], [2.1, 0.29, 29.88], [1.5, 4.46, 28.02], [2.1, 0.29, 26.16], [1.5, 4.46, 24.29], [2.1, 0.29, 22.43], [1.5, 4.46, 20.57], [2.1, 0.29, 18.71], [2.69, 2.08, 31.74], [3.29, 3.87, 29.88], [2.69, 2.08, 28.02], [3.29, 3.87, 26.16], [2.69, 2.08, 24.29], [3.29, 3.87, 22.43], [2.69, 2.08, 20.57], [3.29, 3.87, 18.71], [5.07, 3.27, 31.74], [5.67, 5.06, 29.88], [5.07, 3.27, 28.02], [5.67, 5.06, 26.16], [5.07, 3.27, 24.29], [5.67, 5.06, 22.43], [5.07, 3.27, 20.57], [5.67, 5.06, 18.71], [0.31, 0.89, 31.74], [0.9, 2.67, 29.88], [0.31, 0.89, 28.02], [0.9, 2.67, 26.16], [0.31, 0.89, 24.29], [0.9, 2.67, 22.43], [0.31, 0.89, 20.57], [0.9, 2.67, 18.71], [3.88, 5.65, 31.74], [4.48, 1.48, 29.88], [3.88, 5.65, 28.02], [4.48, 1.48, 26.16], [3.88, 5.65, 24.29], [4.48, 1.48, 22.43], [3.88, 5.65, 20.57], [4.48, 1.48, 18.71]], "relaxed_positions_A": [[1.49, 1.49, 6.66], [0.0, 5.96, 7.93], [1.49, 1.49, 9.48], [0.0, 5.96, 10.93], [1.49, 1.49, 12.4], [0.03, 5.95, 13.91], [1.49, 1.49, 15.27], [0.15, 0.29, 16.94], [1.49, 4.47, 6.66], [0.0, 2.98, 7.93], [1.49, 4.47, 9.48], [0.0, 2.98, 10.93], [1.49, 4.47, 12.4], [0.01, 3.0, 13.91], [1.49, 4.47, 15.47], [5.67, 3.12, 16.94], [4.47, 1.49, 6.66], [2.98, 5.96, 7.93], [4.47, 1.49, 9.48], [2.98, 5.96, 10.93], [4.47, 1.49, 12.42], [2.98, 5.93, 13.91], [4.47, 1.49, 15.3], [3.28, 5.81, 16.94], [4.47, 4.47, 6.66], [2.98, 2.98, 7.93], [4.47, 4.47, 9.48], [2.98, 2.98, 10.93], [4.47, 4.47, 12.4], [2.96, 2.98, 13.91], [4.47, 4.46, 15.26], [2.84, 2.69, 16.94], [1.5, 4.46, 31.82], [2.09, 0.29, 29.96], [1.5, 4.46, 28.1], [2.09, 0.29, 26.23], [1.5, 4.46, 24.37], [2.09, 0.31, 22.51], [1.5, 4.46, 20.67], [1.9, 0.33, 18.81], [2.69, 2.08, 31.82], [3.29, 3.87, 29.96], [2.69, 2.08, 28.1], [3.29, 3.87, 26.23], [2.69, 2.08, 24.37], [3.3, 3.87, 22.51], [2.71, 2.08, 20.66], [3.32, 4.06, 18.81], [5.07, 3.27, 31.82], [5.67, 5.06, 29.96], [5.07, 3.27, 28.1], [5.67, 5.06, 26.23], [5.07, 3.27, 24.37], [5.65, 5.05, 22.51], [5.08, 3.25, 20.66], [5.63, 4.87, 18.81], [0.31, 0.89, 31.82], [0.9, 2.67, 29.96], [0.31, 0.89, 28.1], [0.9, 2.67, 26.23], [0.31, 0.89, 24.37], [0.91, 2.66, 22.51], [0.29, 0.88, 20.66], [1.09, 2.64, 18.81], [3.88, 5.65, 31.82], [4.48, 1.48, 29.96], [3.88, 5.65, 28.1], [4.48, 1.48, 26.23], [3.88, 5.65, 24.37], [4.48, 1.48, 22.53], [3.88, 5.68, 20.66], [4.48, 1.49, 18.63]], "largest_force_eV_per_A": 0.05}, "run_times": ["structure search with the learned potential PET-MAD and D3 (72 atoms): 166 s on 16 vCPUs (AMD EPYC).", "r²SCAN+rVV10 relaxation of a slab in our DFT code, 7 runs (32 to 72 atoms): 74 to 2,147 s each on 16 vCPUs (Intel Xeon).", "r²SCAN+rVV10 single point of a slab in our DFT code, 7 runs (32 to 72 atoms): 29 to 1,112 s each on 16 vCPUs (AMD EPYC, Intel Xeon)."]}